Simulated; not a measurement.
{"formula": "CuAl0.75B0.25Se2", "space_group": "I-42d", "property": "random alloy", "of": {"alloy": "CuAl1-xBxSe2", "x": 0.25}, "method": {"name": "r²SCAN on a special quasirandom cell of 112 atoms, at 0 K and without the entropy of mixing; the gap is HSE06's without spin–orbit coupling, self-consistent on one k-point, plus what a dense mesh adds in the end members, and with degenerate band edges averaged", "program": "The DFT code, and icet 4.0 for the arrangement", "known_error": "In our tests on 14 alloys of tetrahedral semiconductors, the gap (with spin–orbit coupling, where that was calculated) was on average 0.2 eV narrower than the measured one (mostly at low temperature); and outside the nitrides the bowing was on average 0.1 eV off, and usually too small."}, "notes": ["The gap with spin–orbit coupling is HSE06's, less the 0.02 eV that the coupling takes from the end members' gaps in r²SCAN, in proportion.", "The distances are means over each shared site's 4 nearest atoms.", "Our list of phases has no other structure of this formula, so none was compared."], "structure": {"cell": {"a": 5.513, "c": 10.722}, "sites": [["Cu", "4a", 0, 0, 0], [{"Al": 0.75, "B": 0.25}, "4b", 0, 0, 0.5], ["Se", "8d", 0.2631, 0.25, 0.125]], "relaxed_in": "r²SCAN", "starting_structure": "one between the relaxed CuAlSe2 and CuBSe2, both begun in the structure of CuAlSe2, which is a measured one from the Crystallography Open Database"}, "values": {"band_gap_eV": 2.35, "band_gap_with_spin_orbit_eV": 2.33, "gap_type": "direct", "valence_top_at": "Γ", "conduction_bottom_at": "Γ", "bowing_at_this_x_eV": 0.84, "end_members_gaps_in_this_structure_eV": {"CuAlSe2": 2.28, "CuBSe2": 2.39}, "mixing_energy_meV_per_atom": 19.1, "interaction_parameter_eV_per_shared_site": 0.407, "formation_energy_eV_per_atom": -0.592, "density_g_per_cm3": 4.98, "volume_Å3_per_atom": 20.37, "volume_above_vegards_law_percent": 0.0, "mean_nearest_neighbour_distances_Å": {"Al–Se": 2.39, "B–Se": 2.12}}, "ground_state": {"method": "r²SCAN", "program": "dft", "energy_above_hull_meV_per_atom": 30}, "notes_on_the_results": {"notes": ["Two conduction states at Γ cross in this series. One is zinc blende's s-like state, which is the lower of the two in CuAlSe2. The cations' order folds the other to Γ from zinc blende's zone boundary, and it's the lower in CuBSe2, whose least gap needn't be at Γ. This cell's edge is the s-like one, by an unfolding of its semilocal levels onto zinc blende, with the shift that HSE06 gives them in the end members. The bowing is taken between the end members' HSE06 gaps to that same state, which are 2.28 eV in CuAlSe2 and 3.17 in CuBSe2.", "Among measured and predicted phases the hull is of CuAlSe2 (I-42d), Cu3BSe4 (I-42m) and BSe (C2/m), and lies 11 meV per atom below the end members in this structure, from which the mixing energy is taken.", "The structure is the supercell's average, in CuAlSe2's symmetry, and the atoms lie up to 0.36 Å from its sites. A learned potential took the relaxation's first steps, and DFT finished it.", "The formation energy is relative to fcc Cu, fcc Al, α-rhombohedral B and trigonal Se."]}, "run_times": {"this_property": ["r²SCAN single point, 7 runs (8 atoms): from 6 s (245 k-points) to 24 s (288 k-points) on 4 vCPUs, summing to 97 s.", "r²SCAN relaxation, 3 runs (8 atoms, 75 k-points): from 11 s to 16 s (both of those: 4 steps) on 4 vCPUs, summing to 40 s.", "r²SCAN relaxation (112 atoms, 2×2×2 k-mesh, 4 steps): 2.9 min on 16 vCPUs (AMD EPYC).", "r²SCAN single point with band energies, 6 runs (8 atoms): from 6 s (14 k-points, bands at 4 k-points) to 32 s (75 k-points, bands at 61 k-points) on 4 vCPUs, summing to 68 s.", "r²SCAN single point with band energies (112 atoms, 1 k-point, bands at 1 k-point): 52 s on 16 vCPUs (AMD EPYC).", "The learned potential PET-MAD, first guess at the structure, which DFT may not use (8 atoms): 10 s on 4 vCPUs (Intel Xeon).", "The learned potential PET-MAD, relaxations of the shaken end members, with the choice of their supercell (112 atoms): 36 s on 4 vCPUs (Intel Xeon).", "HSE06 single point with band energies, 4 runs (8 atoms, bands at 4 k-points): from 23 s (14 k-points) to 43 s (5×5×5 k-mesh) on 16 vCPUs (AMD EPYC), summing to 2.1 min.", "icet and the learned potential PET-MAD, search for a special quasirandom structure, and its relaxation to start DFT from (112 atoms): 46 s on 4 vCPUs (Intel Xeon).", "r²SCAN+SOC single point with band energies, 2 runs (8 atoms, 14 k-points, bands at 4 k-points): 17 to 23 s each on 4 vCPUs (AMD EPYC).", "HSE06 single point with unfolded bands (112 atoms, 1 k-point, bands at 1 k-point): 31 min on 32 vCPUs (AMD EPYC).", "HSE06 single point with unfolded bands, 2 runs (8 atoms, 14 k-points, bands at 2 k-points): 19 s to 2.4 min each on 16 vCPUs (Intel Xeon).", "r²SCAN single point with unfolded bands, 3 runs (bands at 2 k-points): from 5 s (8 atoms, 14 k-points) to 6.6 min (112 atoms, 1 k-point) on 16 vCPUs (Intel Xeon), summing to 6.8 min.", "Together these used 21 vCPU-hours.", "Its runs, timed or not, include those on its pure end members."]}}